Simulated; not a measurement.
{"fragment": "CH3C(CH)CH3", "formula": "C4H7", "face": "hexagonal MoSi₂(10-11)", "about": "Part of a network of reactions for the thermal atomic layer deposition of MoSi2 on itself. The slab was cut from the crystal at rev-vdW-DF2's lattice (a = 4.612, c = 6.600 Å), and is 6.8 Å thick, with its lowest 45% of atoms held and Si outermost. In rev-vdW-DF2 it had the lowest surface energy, by only 0.7%, of 24 endings of 6 low-index faces that aren't polar, each in its smallest cell, at chemical potentials midway between those of the film's equilibria with its two neighbouring solids. In rev-vdW-DF2's tests of this slab with Cl, CO and an adatom, a finer k-mesh than the energies' moved an energy of adsorption by up to 0.02 eV (1.5%), a wider cell (where the site was the same) by 0.02 eV (1.3%), and more held layers by 0.03 eV (2.0%), where the percentages are of those energies' mean size. The solid MoSi2 of a cycle's reactions is the usual form, against which this one's static energy is +0.028 eV an atom in rev-vdW-DF2. The film is taken to be this form of the crystal, though it may grow in another, or be amorphous.", "method": "Plane-wave PAW DFT. rev-vdW-DF2 made the structures and vibrations, from starts that learned potentials proposed, and r²SCAN+rVV10, optB88-vdW and RPBE are single points on those structures. optB88-vdW is close kin to rev-vdW-DF2, so their agreement shows little, and RPBE has no dispersion, so it binds large fragments too weakly. A star marks what is adsorbed. Each fragment is alone in its cell on a clean face, where a film that grows is crowded and rough. Energies are electronic, with no zero-point energy unless they say so. The slab is Mo18Si42, with its lowest 27 atoms held, in a cell of 1.07 nm² by 25 Å, with a dipole correction. Its k-mesh is 2×2 shifted for structures and 3×3 for energies, which are extrapolated from a Gaussian smearing of 0.2 eV. Each energy had a search for lower electronic states. rev-vdW-DF2's also tested for a magnet, and the other methods have spin only where it found one. Free molecules and solids were relaxed in rev-vdW-DF2 too, in cells and meshes of their own, and each method has one cutoff for them and the slab. Atoms count as bonded within 1.22 times the sum of their covalent radii plus 0.1 Å, and hollows of different stacking aren't told apart. Wavenumbers are with the slab held still, so by the reduced mass the stretch of a bond to one of its atoms is too low, by up to about half where that atom is much the lighter.", "search": "The learned potential PET-MAD relaxed 112 starts, which were made by docking it at random sites. It then tried 64 changes to the lowest. Another learned potential relaxed 144 more starts. DFT relaxed 5 of the proposed structures.", "known_errors": ["Against 9 binding energies of H, O and small molecules on Ru, Rh and Ir, derived from measurements, the mean absolute error was 0.33 eV (29% of the mean size) in rev-vdW-DF2, 0.49 (43%) in r²SCAN+rVV10, 0.33 (29%) in optB88-vdW and 0.29 (25%) in RPBE. In rev-vdW-DF2, all of them were too strong. RPBE's error is mostly that of NH₃ and two alkanes, which it binds too weakly or not at all. In rev-vdW-DF2, 7 differences between them of over 0.2 eV (0.61 on average) were 25% off, and 100% had the right sign. So rev-vdW-DF2 missed our pass mark (0.2 eV and 25%, with differences under 50% off and 85% right in sign). Trends between faces are barely tested. No measured case had a halogen, a precursor or a large ligand, or was on Mo or a compound.", "A random 75 early fragments were searched again, about three times as hard and from another seed. In rev-vdW-DF2 that found a state over 0.1 eV lower (3% of a mean formation energy) in 6 of them, by at most 0.8 eV. The larger ones among them had had about 50 to 65 starts on PET-MAD, where later ones have 112."], "formation_energy_eV": {"reaction": "4 CH4(g) → CH3C(CH)CH3* + 4.5 H2(g)", "rev-vdW-DF2": 2.62, "r²SCAN+rVV10": 2.91, "optB88-vdW": 2.59, "RPBE": 4.02, "range": "1.43 eV, 47% of their mean size (0.32 eV without RPBE)", "signs": "agree"}, "in_rev-vdW-DF2": {"bonded": "C to 1 Mo and 1 Si", "bonds_to_the_slab_Å": {"C1–Si(s)": [1.89], "C1–Mo(s)": [2.46]}, "own_bonds_Å": {"C1–C3": 1.39, "C3–C4": 1.51, "C3–C8": 1.5}, "bader_charge_e": -0.73, "bader_charges_e": {"C1": -0.86, "C3": -0.02, "C4": 0.02, "C8": 0.01}, "work_function_eV": {"clean": 5.07, "with_it": 4.3}, "d_band_centre_of_the_bonded_atoms_when_clean_eV": -0.1, "largest_move_of_a_slab_atom_Å": 0.48, "wavenumbers_cm-1": "81 90 150 169 181 212 274 315 422 446 616 800 823 907 953 1032 1040 1131 1285 1344 1354 1392 1401 1412 1427 1491 2905 2921 2939 2972 2975 3014 3028", "poses_and_their_eV_above_it_on_the_structures_mesh": [["C to 1 Mo and 1 Si", 0.0], ["C to 1 Mo and 1 Si; C to 1 Si", 0.06], ["C to 1 Mo and 1 Si", 0.18], ["C to 1 Si", 0.34], ["C to 2 Si; C to 1 Si", 0.39]], "structure_Å": "C1 0.00 0.00 0.91; H2 0.63 -0.90 0.87; C3 0.44 0.94 1.82; C4 1.73 0.69 2.57; H5 2.33 -0.11 2.11; H6 2.34 1.60 2.65; H7 1.48 0.37 3.60; C8 -0.38 2.05 2.40; H9 -0.69 1.73 3.42; H10 0.21 2.97 2.53; H11 -1.28 2.27 1.83; Mo(s) 0.84 1.10 -1.13; Si(s) -1.67 -0.37 0.12"}, "run_times": ["a search for a fragment's poses with the learned potential PET-MAD (71 atoms): 483 s on 16 vCPUs (AMD EPYC).", "relaxations with a learned potential, and not DFT (71 atoms): 28 s on one shared H100.", "rev-vdW-DF2 relaxation of a slab, 6 runs (60 to 71 atoms): 35 to 260 s each on 16 vCPUs (AMD EPYC, Intel Xeon).", "rev-vdW-DF2 single point on a slab, with a search for lower electronic states, 4 runs (60 to 71 atoms): 21 to 337 s each on 16 vCPUs (AMD EPYC, Intel Xeon).", "r²SCAN+rVV10 single point on a slab, with a search for lower electronic states, 2 runs (60 to 71 atoms): 94 to 122 s each on 16 vCPUs (Intel Xeon).", "optB88-vdW single point on a slab, with a search for lower electronic states, 2 runs (60 to 71 atoms): 20 to 38 s each on 16 vCPUs (AMD EPYC, Intel Xeon).", "RPBE single point on a slab, with a search for lower electronic states, 2 runs (60 to 71 atoms): 33 to 46 s each on 16 vCPUs (Intel Xeon).", "rev-vdW-DF2 force constants of an adsorbate by finite differences in the DFT code, 2 runs (71 atoms): 524 to 1,164 s each on 16 vCPUs (AMD EPYC, Intel Xeon)."]}